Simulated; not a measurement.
{"formula": "PuSn2F8", "space_group": "C2/m", "property": "magnetic ground state among collinear orders", "method": {"name": "r²SCAN+rVV10", "program": "dft", "known_error": "On compounds of Ce, Yb and the actinides in our tests, it told rightly whether a magnet has a net moment or is an antiferromagnet in 29 of 41, and gave moments to 30 of 43 that have no magnetic order."}, "notes": ["The moments are spins alone, and a site's is that within a sphere whose radius is about 0.4 of its atom's shortest bond.", "The values with spin–orbit coupling rest on a further run, with no atom moved and the spins started along c. All the others leave it out. A small change in an actinide's spin doesn't show that the coupling matters little.", "A partly filled 5f shell has several states in r²SCAN, and a calculation can end in one that is up to 0.1 eV per atom above the lowest, with another gap and another ranking of the magnetic orders.", "The moments on plutonium are the spins alone, without the orbital moment, which opposes the spin and is usually as large or larger. The real moments on plutonium, and their order, may be quite different, or they may vanish.", "r²SCAN puts the filled 5f levels of plutonium too high and the empty ones too low, so the real gap may be much wider than r²SCAN's, as it was by 1.5 to 2 eV in our tests of three dioxides."], "caution": "Some of these results are doubtful; see the notes after them.", "structure": {"cell": {"a": 7.196, "b": 7.615, "c": 7.147, "beta": 115.5}, "sites": [["Pu", "2a", 0, 0, 0], ["Sn", "4i", 0.3303, 0, 0.7024], ["F", "4i", 0.027, 0, 0.6924], ["F", "4i", 0.3356, 0, 0.0195], ["F", "8j", 0.1826, 0.2192, 0.1998]], "relaxed_in": "r²SCAN+rVV10", "starting_structure": "a calculated one from the Alexandria database"}, "values": {"magnetic_order": "ferromagnetic", "kind_of_order_is_decided_in_this_method": false, "net_moment_μB_per_formula_unit": 4.0, "magnetisation_T": 0.26, "site_moments_μB": {"Pu": 3.58}, "with_spin_orbit": {"sizes_of_spin_moments_μB": {"Pu": 3.43}, "net_spin_moment_μB_per_formula_unit": 3.86}, "without_it_on_the_same_k_points": {"sizes_of_spin_moments_μB": {"Pu": 3.58}, "net_spin_moment_μB_per_formula_unit": 4.0}, "list_of_orders": [{"order": "spins opposed in all of the Pu–Pu pairs at 5.24 Å and all at 7.15 Å", "energy_meV_per_magnetic_atom": -0.1}, {"order": "spins opposed in half of the Pu–Pu pairs at 5.24 Å and all at 7.15 Å", "energy_meV_per_magnetic_atom": 0.0}, {"order": "parallel spins", "energy_meV_per_magnetic_atom": 0}, {"order": "spins opposed in half of the Pu–Pu pairs at 5.24 Å and none at 7.15 Å", "energy_meV_per_magnetic_atom": 0.0}]}, "ground_state": {"method": "r²SCAN+rVV10", "program": "dft", "energy_above_hull_meV_per_atom": 81}, "notes_on_the_results": {"notes": ["By their coarse meshes of k-points, the list's energies can be several meV off.", "The lowest orders that were compared lie within 1 meV per magnetic atom of each other, so in this method the crystal would order only below about 10 K, if at all, unless other pairs of spins couple more strongly.", "The crystal's relaxation moved far from the starting structure.", "The magnetic order is undecided, since the lowest states are too close to rank with confidence. One of them has opposed spins and no net moment, and the values are for another.", "This is the lowest state found from ten collinear starts. The list's distances and energies, per Pu, are from rougher runs with fewer k-points, on the structure relaxed from parallel spins. With the full k-points, and relaxed only where that promised a gain, the best other state lies within 0.1 meV per Pu of it. The gap depends on the order: in r²SCAN+rVV10 and on the same k-points, another state, with opposed spins and no net moment, has a gap that is 0.05 eV wider. The list leaves out further states, from 0.0 up."]}}